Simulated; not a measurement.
{"film": "amorphous In–Ga–Sn oxide (In:Ga:Sn = 1:1:1)", "defect": "one added H", "series": "Added H atoms in amorphous In–Ga–Sn oxide (In:Ga:Sn = 1:1:1), from site to site", "method": "Plane-wave PAW DFT in our DFT code, at the one k-point (¼, ¼, ¼) and at the film's own fixed lattice. r²SCAN found the structures, with the middle of a smooth cutoff at 330 eV in the searches and then at 540 eV. HSE06, DD-PBE0 and HISS are single points at those structures, at 510 eV. DD-PBE0 has 1/ε∞ = 0.269 of exact exchange, by the film's calculated ε∞, and HISS is a double range-separated hybrid. An even number of electrons was relaxed without spin, and then tested for a lower magnetic state in r²SCAN, but in the hybrids only at saddles with a narrow gap. \"HSE06, relaxed\" is no single point, but has each structure converged again in HSE06. At each charge DFT relaxed starting structures about the site, and for a full shell that stayed there a learned potential proposed more. The lowest form at the site was taken, which needn't be the lowest in the cell. Where hops were searched, it then settled, step by step, into any lower minimum that it reaches with its electrons kept, either over less than 0.2 eV or, if that minimum is no hop away, by a way no higher than its lowest hop. Values are for the settled form unless they say otherwise. H was searched throughout one sphere, of radius 3.5 Å about an O, so its forms lie at different places. At +1 it's a hydroxyl. At −1 it was searched as H⁻ on metal, and separately as a hydroxyl beside two electrons that metals trap within 4.2 Å of the H, and a level takes the lower of those in each method unless it says otherwise. That second search mostly began by drawing two metals together as the O between them made way, or by making room for a lone pair on any Sn, Sb or Ge. It had no learned potential, hops or settling, so how fast its form arises is unknown, and charge 0 wasn't started from it. A hop moves an O or H by over 1.5 Å to another site, or changes what an H is bonded to. It keeps any trapped electrons at every minimum and saddle on its way, and in r²SCAN has a barrier back of at least 0.15 eV. Its barrier is r²SCAN's highest saddle over the start, with no zero-point energy or correction for images. Where it has several, those within 0.1 eV of that one were tested too, and some lower ones, as where its prefactor is large. Its rate adds the waiting time over any of them that lengthens the wait by a quarter or more in some method. An untested one may still be the slowest. A rate is along that one way, and counts no time in any minimum but the start. A hop's end may fall further. A single hop may be undone, so these aren't the activation energies of diffusion. Climbing-image nudged elastic bands (NEBs) ran towards the likeliest neighbouring minima. A saddle was sought at each hump, and any that converged was relaxed down both sides, until saddles, or NEBs with no hump, joined the two ends, or a few rounds had run. The lowest hops found are given, with each sort of end in turn. Rates are from harmonic transition-state theory with quantum modes and no thermal expansion, times Skodje and Truhlar's tunnelling factor for a parabolic barrier. A prefactor is one saddle's rate divided by exp(−barrier/kT), so it includes the zero-point energy, which the barrier leaves out. Every method's rate has r²SCAN's prefactor, in which any other mode within 15 cm⁻¹ of zero counts as 15. The modes are the whole cell's, at the lower cutoff. Structures and charges are r²SCAN's. A metal counts as bonded to O and to H within 2.65 and 2.45 Å for In, 2.35 and 2.2 Å for Ga and 2.6 and 2.35 Å for Sn. A bond to O is broken or made if it passes that by 0.15 Å on both sides. Coordinates are in Å from the O, the vacant site, the H or the middle of two H.", "film's_making": "The film is modelled by 6 cubic and periodic cells of 152 atoms, with no surface and no hydrogen of their own. They're fully oxidised (In at +3, Ga at +3, Sn at +4), so no cation dopes them, and they have no carriers. A learned potential cooled each from a melt, at 30 K/ps from 1,900 to 700 K, at no pressure. Its cations began mixed at random, and cells so small can't show whether they would separate. r²SCAN relaxed the cells to zero pressure, though a cube keeps a shear stress, mostly of 1 to 2 GPa, and aged them: it put a vacancy (neutral, and +2) or a proton at each O, or a hydride beside each metal atom, relaxed, undid that and relaxed again, and kept forms that were over 0.04 eV lower with no O–O or metal–metal bond. A wider search can still find lower ones. A sputtered or ALD film isn't made so, and its structure may differ.", "known_errors": "A random sample of defects was repeated, across some tens of amorphous oxides of In or Sn with various other cations. At the same structures, 55 r²SCAN barriers differed in VASP by 0.04 eV (root mean square; 5% of their mean). Against the RPA at the same structures, 227 barriers differed by 14% of their mean in r²SCAN, 8% in HSE06, 7% in DD-PBE0 and 18% in HISS (root mean squares). On average r²SCAN's were 7% lower, and HISS's 7% higher. The following tests are of the same methods in amorphous In–Ga–Zn oxides, and not in this film. At 34 sites r²SCAN's search was repeated with twice the effort and another seed. Of their 50 lowest barriers, 37 stayed within 0.05 eV. The rest moved by a median of 24%, and three several-fold, mostly as the defect began in another form. At the full cutoff and with opposite finite differences, 12 hops' r²SCAN prefactors moved by 0.08 of a decade (root mean square; 20%), but the harmonic approximation itself wasn't tested. Converged again in cells eight times as large, in r²SCAN at the lower cutoff, 61 barriers moved by 0.10 eV (root mean square; 12% of their mean), and most where the defect rearranges the film widely. Nine more had saddles whose filled level lay over r²SCAN's conduction edge or within 0.3 eV of it, and at least four of those ionised. Even with their electrons kept at the defect, the nine fell by 25% on average (17% in HSE06 at those structures), and two by over 75%. ", "lab_check": "Nothing that this method gives for defects in this film has been checked against measurements. Against six measured amorphous oxides with Sn or Mg, HSE06's gaps were on average 31% too narrow, and HISS's and DD-PBE0's 12 and 15% off (root mean squares). What follows is of the same method in oxides of In, Ga and Zn alone. We found no measurement of single hops in a film, or of H⁻'s, so only H⁺'s long-range diffusion was tested. For H⁺ in crystalline In₂O₃, HSE06's diffusivity at 450 °C was 6 times the measured one, within our bar of 30 times, but its activation energy was 44% (0.21 eV) too high, which misses our bar of 25%. In amorphous InGaZnO₄, HSE06's diffusivity (a geometric mean of eight cells) was off from four measured ones by a factor of 12 (from the logarithms' root mean square), within the bar of 30, being about 12 times too low at 100 °C and 19 times too high at 400. Its activation energy was 54% (0.44 eV) over the slope through those four, which misses the bar of 25%, and the other methods' were 46 to 68% over. The search was widened after the first comparison, in which HSE06 had a factor of 14 and 61%. The four are from one study, by way of a later paper's figure, of films rich in H whose ratio we took to be 1:1:1, and don't lie on one line: deuterium's slope up to 200 °C is 0.89 eV, and H's from 300 °C is 1.29. In crystalline ZnO, where we set no bar as measured slopes disagree, HSE06's diffusivity at 300 °C was about 85 times two measured ones, which traps may lower. Models of films' anneals and transistors' drift that were built on like calculations have missed their tests against measurements.", "cell": {"atoms": "In19 Ga19 Sn19 O95", "side_Å": 12.46, "film's_density_g/cm³": 6.24}, "site": "cell 1, site 131, an O that was chosen at random, apart from its cell's others", "charges": [{"charge": "+1", "start": {"hydrogen_is": "a hydroxyl", "hydrogen": [{"nearest_O_Å": 0.983, "next_O_Å": 1.75, "between_those_O_Å": 2.67, "nearest_O's_metals": "Ga at 1.91 Å (5 O), In at 2.16 Å (5 O)", "Bader_charge_e": 0.61}]}, "search": "18 relaxations at neighbouring places, 30 NEBs and 29 saddles", "hops": [{"hop": "the proton moves to another O", "saddles_on_the_way": 1, "H_moves_Å": [1.48], "film's_change": {"furthest_move": "O by 0.68 Å", "move_over_0.5_Å": "1 O", "bonds_made": "1 Sn–O"}, "saddle": {"its_unstable_mode_moves_most": "H", "hydrogen": [{"nearest_O_Å": 1.171, "next_O_Å": 1.29, "between_those_O_Å": 2.37, "nearest_O's_metals": "Ga at 1.86 Å (4 O), In at 2.15 Å (6 O), Ga at 2.32 Å (5 O)", "Bader_charge_e": 0.62}], "atoms_within_3.5_Å_of_the_moving_H_xyz": "H 0.00 0.00 0.00; O 0.67 -0.38 -0.88; O -0.47 -0.20 1.18; Ga 1.01 -1.29 1.22; Ga -0.71 -0.87 -2.04; O -2.14 -0.10 -1.18; O 1.36 2.04 0.26; In 2.56 0.64 -0.87; O 2.59 -0.33 1.04; In -1.41 0.88 2.74; O -0.44 -2.71 -1.82; Sn 0.29 3.13 -1.10; O 0.88 -3.17 0.67; O -1.96 -2.65 0.88; In -3.26 -1.05 0.21; O 1.51 2.01 -2.38; Ga 1.63 2.30 2.05", "imaginary_wavenumber_cm⁻¹": 879}, "end": {"hydrogen_is": "a hydroxyl", "hydrogen": [{"nearest_O_Å": 0.98, "next_O_Å": 1.94, "between_those_O_Å": 2.66, "nearest_O's_metals": "Ga at 1.95 Å (4 O), Ga at 2.21 Å (5 O), In at 2.25 Å (6 O)", "Bader_charge_e": 0.6}]}, "end_over_the_start_eV": {"r²SCAN": 0.66, "HSE06": 0.71, "DD-PBE0": 0.71, "HISS": 0.78}, "barrier_eV": {"r²SCAN": 0.99, "HSE06": 0.97, "DD-PBE0": 0.98, "HISS": 0.97, "HSE06, relaxed": 0.98}, "barrier's_range_across_methods": {"eV": 0.01, "percent_of_their_mean": 2}, "zero-point_change_eV": -0.1, "rates": {"100 °C": {"prefactor_THz": 200.0, "log10_of_the_rate_per_second": {"r²SCAN": 0.9, "HSE06": 1.1, "DD-PBE0": 1.1, "HISS": 1.1, "HSE06, relaxed": 1.1}, "range_in_decades": 0.2, "H's_rate_over_D's": 4.4}, "250 °C": {"prefactor_THz": 67.0, "log10_of_the_rate_per_second": {"r²SCAN": 4.3, "HSE06": 4.4, "DD-PBE0": 4.4, "HISS": 4.4, "HSE06, relaxed": 4.4}, "range_in_decades": 0.1, "H's_rate_over_D's": 2.8}, "400 °C": {"prefactor_THz": 38.0, "log10_of_the_rate_per_second": {"r²SCAN": 6.2, "HSE06": 6.3, "DD-PBE0": 6.3, "HISS": 6.3, "HSE06, relaxed": 6.3}, "range_in_decades": 0.1, "H's_rate_over_D's": 2.3}}, "notes": ["At the end, relaxing in HSE06 led to another structure, with a move of 0.5 Å, so that has no value."]}, {"hop": "the proton moves to another O", "saddles_on_the_way": 2, "H_moves_Å": [3.4], "film's_change": {"furthest_move": "In by 0.90 Å", "move_over_0.5_Å": "1 In and 2 O", "bonds_broken": "2 In–O and 1 Ga–O", "bonds_made": "4 In–O, 1 Ga–O and 1 Sn–O"}, "saddle": {"its_unstable_mode_moves_most": "H", "hydrogen": [{"nearest_O_Å": 1.174, "next_O_Å": 1.36, "between_those_O_Å": 2.52, "nearest_O's_metals": "Ga at 1.92 Å (5 O), Ga at 1.94 Å (4 O)", "Bader_charge_e": 0.61}], "atoms_within_3.5_Å_of_the_moving_H_xyz": "H 0.00 0.00 0.00; O 0.41 0.98 0.49; O -0.55 -0.99 -0.75; Ga 1.01 -1.59 -1.56; O -1.49 -1.18 1.58; In -2.37 0.50 0.61; Ga 1.74 1.71 -0.69; O 2.44 -0.29 -1.31; Ga -0.03 1.69 2.24; O 1.57 -2.46 0.05; Ga -0.08 -1.54 2.75; Sn -1.88 -2.55 0.11; O 1.32 1.67 -2.48; O -1.82 1.98 1.97; O 0.27 0.21 3.37; O -2.93 1.50 -1.11", "imaginary_wavenumber_cm⁻¹": 936}, "end": {"hydrogen_is": "a hydroxyl", "hydrogen": [{"nearest_O_Å": 0.968, "next_O_Å": 2.55, "between_those_O_Å": 3.1, "nearest_O's_metals": "Ga at 1.96 Å (5 O), Ga at 2.15 Å (5 O)", "Bader_charge_e": 0.57}]}, "end_over_the_start_eV": {"r²SCAN": 0.65, "HSE06": 0.72, "DD-PBE0": 0.72, "HISS": 0.79}, "barrier_eV": {"r²SCAN": 1.06, "HSE06": 1.04, "DD-PBE0": 1.04, "HISS": 1.05, "HSE06, relaxed": 1.03}, "barrier's_range_across_methods": {"eV": 0.03, "percent_of_their_mean": 3}, "zero-point_change_eV": -0.11, "rates": {"100 °C": {"prefactor_THz": 81.0, "log10_of_the_rate_per_second": {"r²SCAN": -0.4, "HSE06": -0.1, "DD-PBE0": -0.1, "HISS": -0.3, "HSE06, relaxed": 0.0}, "range_in_decades": 0.5, "H's_rate_over_D's": 4.9}, "250 °C": {"prefactor_THz": 23.0, "log10_of_the_rate_per_second": {"r²SCAN": 3.1, "HSE06": 3.4, "DD-PBE0": 3.4, "HISS": 3.3, "HSE06, relaxed": 3.5}, "range_in_decades": 0.3, "H's_rate_over_D's": 3.0}, "400 °C": {"prefactor_THz": 13.0, "log10_of_the_rate_per_second": {"r²SCAN": 5.1, "HSE06": 5.3, "DD-PBE0": 5.3, "HISS": 5.2, "HSE06, relaxed": 5.4}, "range_in_decades": 0.3, "H's_rate_over_D's": 2.4}}, "notes": ["At the end, relaxing in HSE06 led to another structure, with a move of 0.6 Å, so that has no value."]}, {"hop": "the proton moves to another O", "saddles_on_the_way": 2, "H_moves_Å": [3.2], "film's_change": {"furthest_move": "O by 0.74 Å", "move_over_0.5_Å": "1 O", "bonds_broken": "1 Ga–O and 1 Sn–O", "bonds_made": "1 In–O, 1 Ga–O and 1 Sn–O"}, "saddle": {"its_unstable_mode_moves_most": "O", "hydrogen": [{"nearest_O_Å": 1.072, "next_O_Å": 1.37, "between_those_O_Å": 2.38, "nearest_O's_metals": "Ga at 1.85 Å (4 O), Sn at 2.09 Å (6 O)", "Bader_charge_e": 0.62}], "moving_O's_metals": "Ga at 1.90 Å (5 O), Sn at 2.03 Å (5 O)", "atoms_within_3.5_Å_of_the_moving_O_xyz": "O 0.00 0.00 0.00; H -0.96 0.85 0.47; Ga 1.02 0.02 1.60; Sn -0.32 1.06 -1.71; O -1.52 1.77 0.49; O 1.65 -1.83 0.87; O 0.66 2.62 -0.82; O 0.93 -0.17 -2.70; In 2.00 -1.59 -1.31; O -0.23 -0.49 2.91; O 1.06 1.92 2.06; O 0.32 -2.78 -1.19; Ga 0.20 -3.20 0.68; O -2.09 0.70 -2.44; Sn -0.11 3.20 1.04; O -1.58 -2.86 1.13; In -2.19 -1.20 2.44; O 2.91 0.27 1.93", "imaginary_wavenumber_cm⁻¹": 92}, "end": {"hydrogen_is": "a hydroxyl", "hydrogen": [{"nearest_O_Å": 0.984, "next_O_Å": 1.95, "between_those_O_Å": 2.93, "nearest_O's_metals": "Ga at 1.89 Å (4 O), Sn at 2.16 Å (6 O)", "Bader_charge_e": 0.6}]}, "end_over_the_start_eV": {"r²SCAN": 1.12, "HSE06": 1.13, "DD-PBE0": 1.13, "HISS": 1.18, "HSE06, relaxed": 1.1}, "barrier_eV": {"r²SCAN": 1.27, "HSE06": 1.37, "DD-PBE0": 1.4, "HISS": 1.59, "HSE06, relaxed": 1.36}, "barrier's_range_across_methods": {"eV": 0.32, "percent_of_their_mean": 23}, "zero-point_change_eV": -0.1, "rates": {"100 °C": {"prefactor_THz": 100.0, "log10_of_the_rate_per_second": {"r²SCAN": -3.2, "HSE06": -4.5, "DD-PBE0": -4.9, "HISS": -7.5, "HSE06, relaxed": -4.4}, "range_in_decades": 4.3, "H's_rate_over_D's": 1.8}, "250 °C": {"prefactor_THz": 50.0, "log10_of_the_rate_per_second": {"r²SCAN": 1.5, "HSE06": 0.5, "DD-PBE0": 0.2, "HISS": -1.6, "HSE06, relaxed": 0.6}, "range_in_decades": 3.1, "H's_rate_over_D's": 1.5}, "400 °C": {"prefactor_THz": 34.0, "log10_of_the_rate_per_second": {"r²SCAN": 4.0, "HSE06": 3.3, "DD-PBE0": 3.1, "HISS": 1.6, "HSE06, relaxed": 3.3}, "range_in_decades": 2.4, "H's_rate_over_D's": 1.4}}}]}, {"charge": "−1", "start": {"hydrogen_is": "H on metal", "hydrogen": [{"nearest_O_Å": 2.384, "its_metals": "Sn at 1.84 Å (4 O), Ga at 1.93 Å (4 O)", "Bader_charge_e": -0.44}]}, "search": "22 relaxations at neighbouring places, 12 NEBs and 18 saddles", "ionising": "It can give electrons to the conduction band, as it becomes a hydroxyl. In r²SCAN the lowest such way found has its top 0.94 eV over the start. That is only an upper bound, and has no rate, since the band lies well over its true edge at this k-point.", "hops": [{"hop": "H moves among the metals", "saddles_on_the_way": 1, "H_moves_Å": [3.79], "film's_change": {"furthest_move": "O by 0.59 Å", "move_over_0.5_Å": "2 O", "bonds_broken": "1 In–O", "bonds_made": "1 Ga–O and 1 Sn–O"}, "saddle": {"its_unstable_mode_moves_most": "H", "hydrogen": [{"nearest_O_Å": 2.175, "its_metals": "In at 1.75 Å (4 O), Ga at 1.94 Å (4 O)", "Bader_charge_e": -0.42}], "atoms_within_3.5_Å_of_the_moving_H_xyz": "H 0.00 0.00 0.00; In -0.78 -0.87 1.30; Ga 0.93 1.57 -0.67; O 2.11 0.44 0.30; O -0.85 1.64 -1.43; Ga -1.48 -0.09 -1.87; O -1.57 -1.76 -0.87; O -2.55 0.04 0.64; O 1.48 0.60 -2.17; Sn 2.50 -0.93 -1.32; O 1.95 -2.30 0.02; Ga 2.10 0.16 2.17; O 0.26 -0.15 3.02", "imaginary_wavenumber_cm⁻¹": 116}, "end": {"hydrogen_is": "H on metal", "hydrogen": [{"nearest_O_Å": 2.251, "its_metals": "Ga at 1.57 Å (4 O)", "Bader_charge_e": -0.41}]}, "end_over_the_start_eV": {"r²SCAN": 0.3, "HSE06": 0.32, "DD-PBE0": 0.33, "HISS": 0.36, "HSE06, relaxed": 0.34}, "barrier_eV": {"r²SCAN": 0.79, "HSE06": 0.75, "DD-PBE0": 0.76, "HISS": 0.84, "HSE06, relaxed": 0.78}, "barrier's_range_across_methods": {"eV": 0.09, "percent_of_their_mean": 11}, "zero-point_change_eV": -0.02, "rates": {"100 °C": {"prefactor_THz": 4.3, "log10_of_the_rate_per_second": {"r²SCAN": 1.9, "HSE06": 2.4, "DD-PBE0": 2.3, "HISS": 1.3, "HSE06, relaxed": 2.1}, "range_in_decades": 1.2, "H's_rate_over_D's": 1.1}, "250 °C": {"prefactor_THz": 4.1, "log10_of_the_rate_per_second": {"r²SCAN": 5.0, "HSE06": 5.3, "DD-PBE0": 5.3, "HISS": 4.5, "HSE06, relaxed": 5.1}, "range_in_decades": 0.8, "H's_rate_over_D's": 1.1}, "400 °C": {"prefactor_THz": 4.1, "log10_of_the_rate_per_second": {"r²SCAN": 6.7, "HSE06": 7.0, "DD-PBE0": 6.9, "HISS": 6.3, "HSE06, relaxed": 6.8}, "range_in_decades": 0.6, "H's_rate_over_D's": 1.1}}}, {"hop": "from H on metal to a hydroxyl", "saddles_on_the_way": 1, "H_moves_Å": [2.14], "film's_change": {"furthest_move": "O by 0.98 Å", "move_over_0.5_Å": "1 O and 1 Ga", "bonds_broken": "1 Ga–O and 1 Sn–O", "bonds_made": "1 In–O and 2 Ga–O"}, "saddle": {"its_unstable_mode_moves_most": "H", "hydrogen": [{"nearest_O_Å": 1.408, "next_O_Å": 2.63, "between_those_O_Å": 3.07, "nearest_O's_metals": "Ga at 1.89 Å (5 O), In at 2.14 Å (5 O)", "its_metals": "Sn at 2.00 Å (4 O)", "Bader_charge_e": 0.05}], "atoms_within_3.5_Å_of_the_moving_H_xyz": "H 0.00 0.00 0.00; O -0.96 0.20 -1.01; Sn 1.81 -0.01 0.85; Ga -2.01 0.97 1.16; Ga 0.13 0.80 -2.43; O -1.74 -0.90 1.75; O 2.18 -1.40 -0.59; O 1.73 2.07 0.65; O 1.97 0.94 -1.94; O -1.06 2.56 1.07; O 0.03 -3.05 0.82; Ga -1.75 -2.57 0.90; O 1.45 -1.27 2.63; In -2.95 -0.41 -1.53; Ga 0.62 2.70 1.92; O 0.16 2.69 -2.02; O 0.76 -1.20 -3.09; O 0.69 1.29 3.11", "imaginary_wavenumber_cm⁻¹": 1319}, "end": {"hydrogen_is": "a hydroxyl", "hydrogen": [{"nearest_O_Å": 0.97, "next_O_Å": 2.51, "between_those_O_Å": 3.24, "nearest_O's_metals": "Ga at 1.92 Å (5 O), In at 2.21 Å (5 O)", "Bader_charge_e": 0.59}], "trapped_electrons": {"of_the_highest_filled_level": "Sn with 3 O has 31% (and gains 0.91 e)"}}, "end_over_the_start_eV": {"r²SCAN": -1.17, "HSE06": -1.18, "DD-PBE0": -1.16, "HISS": -0.95, "HSE06, relaxed": -1.22}, "barrier_eV": {"r²SCAN": 1.03, "HSE06": 1.21, "DD-PBE0": 1.27, "HISS": 1.59, "HSE06, relaxed": 1.19}, "barrier's_range_across_methods": {"eV": 0.56, "percent_of_their_mean": 44}, "zero-point_change_eV": -0.14, "rates": {"100 °C": {"prefactor_THz": 32000.0, "log10_of_the_rate_per_second": {"HSE06": 0.2, "DD-PBE0": -0.6, "HISS": -4.9, "HSE06, relaxed": 0.4}, "range_in_decades": 5.3, "H's_rate_over_D's": 4.6}, "250 °C": {"prefactor_THz": 7100.0, "log10_of_the_rate_per_second": {"HSE06": 4.2, "DD-PBE0": 3.6, "HISS": 0.6, "HSE06, relaxed": 4.4}, "range_in_decades": 3.8, "H's_rate_over_D's": 2.3}, "400 °C": {"prefactor_THz": 4100.0, "log10_of_the_rate_per_second": {"HSE06": 6.6, "DD-PBE0": 6.1, "HISS": 3.7, "HSE06, relaxed": 6.7}, "range_in_decades": 3.0, "H's_rate_over_D's": 1.9}}, "notes": ["At the saddle, in r²SCAN, the highest filled level lies over the conduction edge or within 0.3 eV of it, so in a larger cell the band may take its electrons.", "At the end, in r²SCAN, the highest filled level lies over the conduction edge or within 0.3 eV of it, so in a larger cell the band may take its electrons.", "Its prefactor is unusually large, as the modes are much softer at the saddle. The harmonic rate may be too high."]}]}], "note_on_the_runs": "A run of rough relaxations has up to four, with the time of all and the steps of the longest.", "run_times": ["rough r²SCAN relaxations of a search, in our DFT code, 11 runs (153 atoms): 275 to 1,576 s each on 4 vCPUs (AMD EPYC, Intel Xeon).", "rough r²SCAN bands, with their saddles and descents, in our DFT code, 42 runs (153 atoms): 259 to 3,881 s each on 4 vCPUs (AMD EPYC, AMD EPYC 9755, Intel Xeon).", "r²SCAN saddle search and single point, in our DFT code, 6 runs (153 atoms): 225 to 330 s each on 8 vCPUs (AMD EPYC 9755).", "single points in HSE06, DD-PBE0, HISS, with the search for lower states, in our DFT code, 9 runs (153 atoms): 36 to 105 s each on one H100.", "HSE06 saddle search and single point, in our DFT code, 5 runs (153 atoms): 26 to 46 s each on one H100.", "r²SCAN relaxation and single point, in our DFT code, 5 runs (153 atoms): 197 to 283 s each on 8 vCPUs (AMD EPYC 9755).", "HSE06 relaxation and single point, in our DFT code, 4 runs (153 atoms): 22 to 33 s each on one H100.", "the whole cell's rough r²SCAN force constants, by finite differences, in our DFT code, 7 runs (153 atoms): 134 to 183 s each on one H100.", "single points in HSE06, DD-PBE0, HISS, with the search for lower states, in our DFT code (153 atoms): 1,102 s on 16 vCPUs (Intel Xeon).", "HSE06 relaxation and single point, in our DFT code (153 atoms): 825 s on 16 vCPUs (AMD EPYC 9755)."]}